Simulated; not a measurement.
{"formula": "Na6ZnS4", "space_group": "P6_3mc", "property": "phonon spectrum", "method": {"name": "harmonic phonons by finite displacements in r²SCAN", "program": "The DFT code for the forces and phonopy 4.13 for the interpolation, with our own scripts for the force constants and sums", "known_error": "In our tests of r²SCAN on insulators without moments, the highest optical frequency at Γ, without any longitudinal shift, was typically 1.3% from the measured one (91 crystals) and the entropy at 298 K 1.2% (62), with nine in ten within about 6 and 4%, but one soft polar mode was 30% too low."}, "notes": ["The force constants are from frozen waves at 4 distinct wavevectors, on a superlattice that is at least 13 Å across.", "The LO–TO splitting is from Born charges and ε∞ found by perturbation theory with r²SCAN.", "The optical frequencies at Γ are without the shift of the longitudinal modes.", "The sums over the modes are given whether or not the crystal survives to each temperature, and leave out anharmonicity and thermal expansion.", "An instability between the calculated wavevectors could be missed, as could a weak one to a uniform strain.", "The Debye temperature is that of a Debye spectrum with the same mean frequency, and can lie far from the usual one, which rests on the sound waves.", "The dispersion's lines are in the reciprocal axes of the conventional cell, and run from Γ up to the wave that doubles the primitive cell. A point with * is interpolated, which is least sure for the lowest branches, and can make a real mode imaginary. At ζ = 0 the longitudinal modes have their shift for that direction.", "The remaining notes are on the crystal's structure and ground state.", "The gap in r²SCAN is typically 20 to 30% too narrow, by our tests."], "values": {"has_imaginary_modes": false, "highest_frequency_cm-1": 327, "optical_frequencies_at_gamma_cm-1": [81, 81, 92, 95, 95, 98, 102, 102, 106, 106, 109, 109, 116, 124, 125, 125, 134, 134, 134, 135, 146, 148, 148, 150, 150, 157, 157, 160, 160, 165, 165, 165, 176, 183, 183, 183, 183, 189, 189, 196, 197, 204, 204, 206, 206, 211, 222, 222, 225, 234, 234, 241, 243, 253, 253, 277, 277, 277, 278, 286, 286, 305, 310], "highest_longitudinal_frequency_at_gamma_cm-1": 327, "frequencies_at_zone_boundary_cm-1": {"M": [44, 47, 60, 65, 90, 95, 96, 100, 101, 103, 110, 112, 113, 116, 118, 118, 120, 127, 128, 128, 132, 133, 134, 134, 144, 144, 151, 152, 154, 159, 162, 162, 167, 167, 169, 171, 176, 184, 186, 187, 194, 195, 195, 196, 200, 200, 203, 207, 210, 210, 218, 226, 233, 240, 246, 250, 250, 261, 277, 278, 280, 281, 284, 315, 319, 321], "A": [54, 54, 54, 54, 83, 83, 83, 83, 85, 85, 111, 111, 111, 111, 111, 111, 127, 127, 132, 132, 132, 132, 138, 138, 138, 138, 138, 138, 139, 139, 160, 160, 165, 165, 165, 165, 188, 188, 188, 188, 205, 205, 205, 205, 216, 216, 220, 220, 220, 220, 234, 234, 239, 239, 239, 239, 242, 242, 282, 282, 282, 282, 291, 291, 314, 314], "L": [63, 63, 69, 69, 73, 73, 76, 76, 96, 96, 105, 105, 113, 113, 119, 119, 127, 127, 133, 133, 133, 133, 141, 141, 143, 143, 149, 149, 156, 156, 158, 158, 165, 165, 169, 169, 181, 181, 182, 182, 189, 189, 194, 194, 205, 205, 209, 209, 222, 222, 227, 227, 241, 241, 247, 247, 252, 252, 280, 280, 282, 282, 296, 296, 321, 321]}, "dispersion_cm-1": {"(ζ, 0, 0)": {"ζ = 0": [0, 0, 0, 81, 81, 92, 95, 95, 98, 102, 102, 106, 106, 109, 110, 116, 124, 125, 125, 134, 135, 135, 135, 146, 148, 148, 150, 152, 157, 160, 160, 161, 165, 165, 171, 176, 183, 183, 183, 184, 189, 189, 196, 197, 204, 204, 206, 211, 222, 222, 225, 234, 234, 235, 241, 243, 253, 262, 277, 277, 277, 278, 286, 305, 310, 327], "ζ = 1/4*": [26, 28, 53, 73, 79, 90, 96, 97, 100, 102, 106, 108, 110, 112, 118, 121, 121, 124, 125, 129, 131, 136, 136, 139, 147, 147, 149, 151, 157, 159, 162, 162, 164, 168, 173, 176, 179, 181, 182, 184, 186, 192, 195, 200, 203, 203, 205, 209, 210, 220, 224, 228, 230, 243, 244, 244, 255, 257, 277, 278, 279, 280, 285, 310, 314, 326], "ζ = 1/2": [44, 47, 60, 65, 90, 95, 96, 100, 101, 103, 110, 112, 113, 116, 118, 118, 120, 127, 128, 128, 132, 133, 134, 134, 144, 144, 151, 152, 154, 159, 162, 162, 167, 167, 169, 171, 176, 184, 186, 187, 194, 195, 195, 196, 200, 200, 203, 207, 210, 210, 218, 226, 233, 240, 246, 250, 250, 261, 277, 278, 280, 281, 284, 315, 319, 321]}, "(ζ, ζ, 0)": {"ζ = 0": [0, 0, 0, 81, 81, 92, 95, 95, 98, 102, 102, 106, 106, 109, 110, 116, 124, 125, 125, 134, 135, 135, 135, 146, 148, 148, 150, 152, 157, 160, 160, 161, 165, 165, 171, 176, 183, 183, 183, 184, 189, 189, 196, 197, 204, 204, 206, 211, 222, 222, 225, 234, 234, 235, 241, 243, 253, 262, 277, 277, 277, 278, 286, 305, 310, 327], "ζ = 1/3*": [54, 54, 64, 74, 74, 87, 100, 101, 101, 108, 108, 110, 113, 113, 119, 120, 120, 122, 127, 132, 132, 135, 135, 139, 139, 151, 151, 154, 154, 155, 161, 161, 161, 172, 172, 173, 178, 184, 185, 185, 193, 193, 193, 197, 198, 198, 205, 205, 210, 218, 218, 226, 233, 233, 247, 251, 257, 257, 277, 280, 280, 282, 282, 317, 319, 319], "ζ = 1/2": [44, 47, 60, 65, 90, 95, 96, 100, 101, 103, 110, 112, 113, 116, 118, 118, 120, 127, 128, 128, 132, 133, 134, 134, 144, 144, 151, 152, 154, 159, 162, 162, 167, 167, 169, 171, 176, 184, 186, 187, 194, 195, 195, 196, 200, 200, 203, 207, 210, 210, 218, 226, 233, 240, 246, 250, 250, 261, 277, 278, 280, 281, 284, 315, 319, 321]}, "(0, 0, ζ)": {"ζ = 0": [0, 0, 0, 81, 81, 92, 95, 95, 98, 102, 102, 106, 106, 109, 109, 116, 124, 125, 125, 134, 135, 135, 135, 148, 148, 149, 150, 150, 157, 157, 160, 160, 165, 165, 165, 179, 183, 183, 183, 183, 189, 189, 196, 204, 204, 206, 206, 211, 222, 222, 225, 234, 234, 241, 243, 248, 253, 253, 277, 277, 277, 286, 286, 304, 310, 319], "ζ = 1/4*": [30, 30, 55, 78, 78, 88, 88, 89, 89, 89, 102, 102, 103, 115, 116, 116, 123, 124, 124, 134, 135, 135, 136, 141, 142, 143, 143, 145, 147, 147, 155, 162, 162, 166, 166, 184, 184, 186, 186, 186, 200, 202, 202, 205, 205, 206, 206, 211, 227, 227, 229, 232, 232, 241, 243, 244, 249, 249, 279, 279, 282, 285, 285, 300, 311, 318], "ζ = 1/2": [54, 54, 54, 54, 83, 83, 83, 83, 85, 85, 111, 111, 111, 111, 111, 111, 127, 127, 132, 132, 132, 132, 138, 138, 138, 138, 138, 138, 139, 139, 160, 160, 165, 165, 165, 165, 188, 188, 188, 188, 205, 205, 205, 205, 216, 216, 220, 220, 220, 220, 234, 234, 239, 239, 239, 239, 242, 242, 282, 282, 282, 282, 291, 291, 314, 314]}}, "density_of_states": {"bin_width_cm-1": 20, "percent_of_modes": [0, 1, 2, 5, 6, 10, 12, 11, 9, 10, 9, 6, 7, 3, 5, 3, 1]}, "mean_frequency_cm-1": 173, "mean_frequency_by_element_cm-1": {"Na": 160, "Zn": 149, "S": 199}, "debye_temperature_of_the_mean_frequency_K": 332, "widest_gap_cm-1": 15, "branch_groups": [{"branches": 58, "range_cm-1": [0, 262], "kinetic_energy_percent": {"Na": 61, "S": 31}}, {"branches": 8, "range_cm-1": [277, 327], "kinetic_energy_percent": {"S": 77, "Zn": 12, "Na": 11}}], "zero_point_energy_meV_per_atom": 32.2, "vibrational_free_energy_meV_per_atom": {"50 K": 32, "100 K": 28, "200 K": 10, "298 K": -18, "600 K": -149, "1000 K": -382}, "vibrational_entropy_J_per_K_mol_atoms": {"50 K": 2.8, "100 K": 10.3, "200 K": 23.4, "298 K": 32.5, "600 K": 49.3, "1000 K": 61.9}, "isochoric_heat_capacity_J_per_K_mol_atoms": {"50 K": 6.4, "100 K": 15.3, "200 K": 21.7, "298 K": 23.4, "600 K": 24.5, "1000 K": 24.8}, "isochoric_specific_heat_at_298_K_J_per_g_K": 0.775, "mean_on_site_force_constant_N_per_m": {"Na": 39, "Zn": 108, "S": 86}, "rms_displacement_along_one_axis_at_298_K_Å": {"Na": 0.146, "Zn": 0.111, "S": 0.117}, "rms_displacement_along_one_axis_at_0_K_Å": {"Na": 0.073, "Zn": 0.048, "S": 0.058}, "rms_displacement_by_axis_at_298_K_Å": {"Na": {"c": 0.151, "perpendicular to c": 0.144}, "Zn": {"c": 0.116, "perpendicular to c": 0.108}, "S": {"c": 0.121, "perpendicular to c": 0.116}}}, "structure": {"cell": {"a": 8.889, "c": 6.867}, "sites": [["Na", "6c", 0.1475, 0.8525, 0], ["Na", "6c", 0.4699, 0.5301, 0.327], ["Zn", "2b", "1/3", "2/3", 0.7101], ["S", "2b", "1/3", "2/3", 0.0549], ["S", "6c", 0.188, 0.812, 0.6033]], "relaxed_in": "r²SCAN", "starting_structure": "a calculated one from the Materials Project"}, "ground_state": {"method": "r²SCAN", "program": "dft", "energy_above_hull_meV_per_atom": 0, "magnetic_order": "none"}, "notes_on_the_results": {"notes": ["The zone's boundary is listed only where a wave doubles the cell. The softest mode there has 36% of its kinetic energy on Na, 36% on S and 28% on Zn, and moves the atoms mostly perpendicular to c."]}, "run_times": {"this_property": ["r²SCAN single point (22 atoms, 48 k-points): 27 s on 4 vCPUs (AMD EPYC).", "r²SCAN single point, 62 runs: from 8 s (22 atoms, 48 k-points) to 37 s (44 atoms, 24 k-points) on 16 vCPUs (AMD EPYC), summing to 25 min.", "r²SCAN DFPT permittivity and Born charges with their ground state (22 atoms, 36 k-points, further k-points of its own for the field's response): 28 s on 16 vCPUs (AMD EPYC).", "phonopy, phonon spectrum and thermal properties from given force constants (22 atoms): 4 s on 4 vCPUs (AMD EPYC).", "phonopy, phonon density of states from given force constants (22 atoms): 3 s on 4 vCPUs (AMD EPYC).", "phonopy, phonon dispersion from given force constants (22 atoms): 2 s on 4 vCPUs (AMD EPYC).", "Together these used 6.8 vCPU-hours."]}}